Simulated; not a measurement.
{"formula": "Na3Sc3PuS8", "space_group": "R-3m", "property": "refractive index and optical absorption", "method": {"name": "r²SCAN by independent particles, moved to HSE06's gap, without excitons, local fields, phonons or spin–orbit coupling", "program": "dft", "known_error": "We have no test on magnets, and in our tests on 54 other crystals with direct gaps over 1.2 eV, it missed the refractive index measured below the gap by 3% on average."}, "notes": ["Spin–orbit coupling, which is left out, splits a partly filled f shell, and may change the gap and this spectrum markedly.", "The onsets share the error of HSE06's gap. We have no test on such magnets, and in our tests on four magnetic dioxides of actinides HSE06 missed the measured gap by 0.3 eV on average.", "Coordinates of k are in the reciprocal axes of the conventional cell.", "The remaining notes are on the crystal's structure and ground state.", "A partly filled 5f shell has several states in r²SCAN, and a calculation can end in one that is up to 0.1 eV per atom above the lowest, with another gap and another ranking of the magnetic orders.", "r²SCAN puts the filled 5f levels of plutonium too high and the empty ones too low, so the real gap may be much wider than r²SCAN's.", "With spin–orbit coupling a gap in r²SCAN is usually too narrow, so it needn't be nearer the real one than the gap without.", "r²SCAN can choose the wrong magnetic order, or give one to a crystal that really has none."], "caution": "Some of these results are doubtful; see the notes after them.", "structure": {"cell": {"a": 7.6, "c": 19.816}, "sites": [["Na", "9d", 0.5, 0, 0.5], ["Sc", "9e", 0.5, 0, 0], ["Pu", "3a", 0, 0, 0], ["S", "6c", 0, 0, 0.2611], ["S", "18h", 0.1619, 0.8381, 0.5942]], "relaxed_in": "r²SCAN", "starting_structure": "a calculated one from the Alexandria database"}, "values": {"refractive_index_at_long_wavelengths": 2.34, "electronic_permittivity": 5.46, "refractive_index_at_589_nm": 2.58, "refractive_index_at_589_nm_by_polarisation": {"across c": 2.72, "along c": 2.26}, "birefringence_at_long_wavelengths": 0.282, "birefringence_at_589_nm": 0.493, "abbe_number": null, "onset_of_direct_absorption_at_1_per_μm_eV": 2.22, "onset_above_band_gap_eV": 0.25, "onset_of_direct_absorption_at_10_per_μm_eV": 3.35, "direct_absorption_at_589_nm_per_μm": 0, "efficiency_of_an_ideal_solar_cell_0.5_μm_thick_by_direct_absorption_percent": 15.8}, "ground_state": {"method": "r²SCAN", "program": "dft", "energy_above_hull_meV_per_atom": 30, "magnetic_order": "ferromagnetic", "kind_of_order_is_decided_in_this_method": false}, "notes_on_the_results": {"notes": ["Every transition is moved up by 1.24 eV, which makes the least direct gap 2.16 eV, as in HSE06. The band gap in HSE06 is 1.97 eV, and without phonons nothing is absorbed between the two.", "The transition across r²SCAN's least direct gap, at the zone-boundary point k = (0.5, 0, 0.5), is forbidden or nearly so: its Kane energy 2|p|²/m is under 0.01 eV. The first transition at that point whose mean Kane energy is 1 eV or more lies 1.78 eV higher.", "The polarisations' onsets lie close together: their spread, from where one reaches 1 per μm to where all do, is 0.07 eV.", "Up to 9 eV, the mean ε₂, smoothed by 0.1 eV, has peaks of 1.2 at 2.6 eV, 7.4 at 4.7 eV, 7.6 at 6.7 eV and 5.4 at 7.7 eV.", "The mean index rises by 0.1054 from 656 to 486 nm, for an Abbe number of 15.0, which doesn't count, since the crystal absorbs at or near those wavelengths.", "Sunlight (AM1.5G) offers 15.2 mA/cm² above the band gap of 1.97 eV, of which a film 500 nm thick on a mirror, with no reflection at its front, absorbs 10.3 by direct transitions. With only the radiative loss of a perfect absorber with that gap, a film's efficiency would be 15.8%. That is as uncertain as the absorption near the edge.", "The shift exceeds the gap that it corrects, so the strength of the absorption near the edge is uncertain. Where that absorption is strong, the index is uncertain too, even at long wavelengths. In a magnet one shift for all transitions is crude, and those within an ion's own shell, which colour many such crystals, are missing. Its magnetic order, with its orbitals, has less symmetry than the given structure, and so adds to any difference between polarisations. Domains, or warmth, would average that part out. With Pu, spin–orbit coupling could lower the edge by anything from almost nothing to about 1.2 eV, and no value from this spectrum is corrected for that. If p, d or f levels of Pu form a band edge, spin–orbit coupling mixes them, which can brighten a weak or forbidden transition, though not one that parity forbids. r²SCAN misplaces the f levels of Pu, so the transitions from or to them are unreliable.", "The order of its spins splits polarisations that the given structure makes alike, so the spread of the onsets is unsure, and the birefringence may owe something to that order.", "The remaining notes are on the crystal's structure and ground state.", "The ground state's moments on plutonium are the spins alone, without the orbital moments that spin–orbit coupling brings. The real moments on plutonium, and their order, may be quite different, or they may vanish.", "The magnetic order is undecided, since the lowest states are too close to rank with confidence.", "The gap depends on the order: in r²SCAN and on the same k-points, another state, with opposed spins and no net moment, has a gap that is 0.19 eV wider."]}, "run_times": {"this_property": ["HSE06 single point with band energies, 2 runs (15 atoms, 3×3×3 k-mesh, bands at 6 k-points, spin-polarised): 9.7 to 14 min each on 16 vCPUs (Intel Xeon).", "PBEsol+U single point, 2 runs (15 atoms, 2×2×2 k-mesh, spin-polarised): 12 to 22 s each on 4 vCPUs (Intel Xeon).", "PBEsol+U search for the lowest filling of the orbitals (15 atoms, 2×2×2 k-mesh, spin-polarised, light settings): 52 s on 4 vCPUs (Intel Xeon).", "r²SCAN single point with independent-particle optics, 2 runs (15 atoms, 5×5×5 k-mesh, spin-polarised): 1.8 min (1 k-point for the optics, 49 empty bands) and 12 min (90 empty bands, k·p interpolation between the k-points) on 16 vCPUs (Intel Xeon).", "Together these used 10 vCPU-hours."]}}